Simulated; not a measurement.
{"material": "CuAl on AlGaN₂(0001)", "family": "contacts to nitride semiconductors", "design": {"semiconductor": "AlGaN2", "face": "(0001)", "contact": "CuAl"}, "name": "CuAl on AlGaN₂(0001)", "semiconductor": "AlGaN2", "semiconductor_face": "(0001)", "contact": "CuAl", "contact_structure": "relaxed from COD 9017528", "contact_space_group": "C2/m", "spin": "none, so any magnetic order is left out", "terminating_element": null, "segregated_element": null, "method": "Periodic cells of alternating semiconductor and contact, each with two interfaces and its own orientation of the contact, which takes the strain. The learned potential PET-MAD chose each cell's endings and arrangement. Our DFT code then relaxed all but the semiconductor's middle in r²SCAN (PAW, 480 eV). A barrier joins r²SCAN's Fermi level to the bulk's HSE06 band edges through the electrostatic potential in that middle, with spin–orbit coupling in the valence edge. It is the named face's, and the interface energy is the mean of that face's and the opposite one's. The interface energy is against the bulk semiconductor and the strained contact, whose strain energy is the learned potential's, at the chemical potentials given, which are in the middle of any range that is left free, and against the pure element for any added atoms. That with no reservoir has each cell at the potentials that favour it least, of those that the two crystals allow with the difference between the two mixed elements held as given. A relaxation has settled once its forces are under 0.12 eV/Å and the next step promises under 0.03 eV, or once they are under 0.35 eV/Å and two steps have gained under 0.03 eV.", "check_against_measurements": {"summary": "This method failed its comparison with measurements on such contacts. Against published electron barriers of 13 contacts on GaN and AlN, it was 1.16 eV off (root mean square), though studies of n-type and p-type layers differ by more than that among themselves. Within one study, the difference between two contacts was 1.00 eV off, which is worse than the 0.42 eV of predicting none. AlGaN₂, BN, most compounds and interface energies are unchecked. That comparison came before the search was made to favour stoichiometric faces, and a rerun of most of its cases was still worse than predicting none. The calculated gaps of GaN and AlN are 3.15 and 5.61 eV, against a measured 3.43 (Liu et al., MRS Proceedings) and 6.02 (Physical Review B 82, 075208, 2010). So these values are this method's, and aren't known to be a real contact's.", "properties": {}}, "notes": ["across this face the ordered alloy is a stack of pure planes, and each face is tried with only three of its four endings, so which parent compound's layer the contact meets, and a surplus of up to a plane, needn't be a preference", "on this polar face the barrier is rough, as the potential's slope in the semiconductor's middle is followed in a straight line to the face", "every interface is clean and at 0 K; the search lets the outer 3 to 4 Å of each crystal mix, which for a reactive metal can take up most or all of the contact, as that may be only 11 Å thick", "the search is short and can miss the lowest arrangement, and the barriers have no image lowering or band bending", "the k-mesh is shifted to leave out the zone's centre, so states at a band's very edge aren't sampled; a negative barrier means that the Fermi level lies in the band, and its size is rough", "VASP supplied the band edges' small steps from the k-mesh to the true extrema, and the spin–orbit shift", "the two mixed elements' chemical potentials differ as the energies of formation of AlN and GaN do, or as nearly as the contact allows", "in choosing the cells, any more or less N than a stoichiometric face has was priced at whichever end of the semiconductor's range of chemical potentials favours it least", "AlGaN₂ is an ordered crystal, which stands for the alloy with equal parts", "the search could add or remove outer atoms, so the element that meets the contact needn't be the one that usually ends this face"], "electron_barrier_eV": 1.06, "hole_barrier_eV": 3.12, "hse06_band_gap_eV": 4.18, "interface_energy_J_per_m2": 1.52, "interface_energy_with_no_reservoir_J_per_m2": 1.52, "values_are": "means over the cells", "cells_without_a_result": 0, "barrier_standard_error_eV": 0.32, "barrier_standard_error_is": "from these cells' scatter", "chemical_potentials_against_the_elements_eV": {"Al": -0.48, "Ga": 0.0, "N": -2.03, "Cu": 0.0}, "cells": [{"contact_face": "(100)", "contact_strains_percent": [5.2, 2.3], "area_angstrom2": 60.0, "formula": "Al59Cu25Ga27N62", "electron_barrier_eV": 0.75, "hole_barrier_eV": 3.44, "interface_energy_J_per_m2": 1.34, "rough_electron_barrier_at_the_opposite_face_eV": 2.17, "k_mesh": [4, 4, 1], "largest_force_eV_per_angstrom": 0.108, "relaxation_settled": true, "thickest_mixed_layer_angstrom": 0.0, "contact_atoms": 55, "contact_atoms_over_3.6_angstrom_from_the_semiconductors": 31, "structure_from_the_learned_potential": {"lattice_angstrom": [[-1.573, 8.172, 0.0], [-6.291, -5.448, 0.0], [-2.761, -3.383, 34.645]], "species": ["Al", "Al", "Al", "Al", "Cu", "Cu", "Cu", "Al", "Cu", "Al", "Cu", "Cu", "Al", "Al", "Al", "N", "N", "N", "N", "N", "N", "N", "Al", "Ga", "Ga", "Ga", "Ga", "Ga", "Ga", "N", "N", "N", "N", "N", "N", "N", "Al", "Al", "Al", "Al", "Al", "Al", "Al", "N", "N", "N", "N", "N", "N", "N", "Ga", "Ga", "Ga", "Ga", "Ga", "Ga", "Ga", "N", "N", "N", "N", "N", "N", "N", "Al", "Al", "Al", "Al", "Al", "Al", "Al", "N", "N", "N", "N", "N", "N", "N", "Ga", "Ga", "Ga", "Ga", "Ga", "Ga", "Ga", "N", "N", "N", "N", "N", "N", "N", "Al", "Al", "Al", "Al", "Al", "Al", "Al", "N", "N", "N", "N", "N", "N", "N", "Ga", "Ga", "Ga", "Ga", "Ga", "Ga", "Ga", "Al", "N", "N", "N", "N", "N", "N", "Al", "Al", "N", "Al", "Al", "Al", "Al", "N", "Al", "Al", "Al", "N", "N", "N", "N", "Al", "N", "Al", "Al", "Al", "Cu", "Cu", "Cu", "Al", "Cu", "Cu", "Al", "Al", "Al", "Cu", "Cu", "Cu", "Cu", "Al", "Al", "Al", "Al", "Cu", "Cu", "Al", "Al", "Cu", "Cu", "Cu", "Cu", "Al", "Al", "Al", "Al", "Cu", "Cu", "Cu", "Cu"], "cartesian_positions_angstrom": [[-0.934, 4.467, -14.849], [-0.332, 0.435, -14.726], [-3.785, 1.754, -14.46], [-2.97, -2.322, -14.299], [-5.777, 3.608, -14.208], [-4.849, -0.58, -14.197], [-2.947, 3.964, -13.492], [-6.499, 1.338, -13.369], [-2.796, -0.087, -12.704], [-5.096, -2.754, -12.495], [-6.734, -0.782, -12.4], [-0.131, 0.255, -12.356], [-1.578, 2.358, -12.31], [-2.729, 5.991, -12.248], [-4.593, 2.87, -12.217], [-4.712, -2.696, -10.608], [-3.17, -0.023, -10.603], [-6.29, -0.085, -10.525], [-3.111, 5.518, -10.474], [-1.6, 2.678, -10.449], [-4.722, 2.739, -10.422], [-6.288, -5.431, -10.425], [-4.705, -0.903, -9.962], [-6.323, 1.75, -9.88], [-4.711, 4.608, -9.858], [-1.577, 4.516, -9.814], [-3.162, 1.742, -9.816], [-6.261, -3.623, -9.809], [-1.609, -0.83, -9.793], [-4.707, -0.913, -8.004], [-4.717, 4.555, -7.912], [-6.291, 1.8, -7.908], [-3.152, 1.804, -7.877], [-1.581, 4.53, -7.872], [-6.278, -3.622, -7.87], [-1.58, -0.896, -7.856], [-6.276, -0.015, -7.342], [-4.728, 2.725, -7.332], [-7.852, 2.721, -7.31], [-4.711, -2.702, -7.323], [-3.166, -0.01, -7.309], [-1.577, 2.716, -7.302], [-3.144, 5.453, -7.304], [-4.715, -2.716, -5.434], [-6.285, -0.006, -5.444], [-3.157, -0.002, -5.423], [-4.723, 2.729, -5.439], [0.003, -0.0, -5.423], [-1.575, 2.72, -5.418], [-3.147, 5.448, -5.421], [-6.287, -3.631, -4.76], [-1.57, 4.541, -4.762], [-4.722, -0.908, -4.751], [-6.288, 1.812, -4.764], [-1.575, -0.905, -4.759], [-3.152, 1.818, -4.76], [-4.72, 4.541, -4.759], [-6.291, -3.632, -2.798], [-1.573, 4.54, -2.798], [-4.718, -0.908, -2.798], [-6.291, 1.816, -2.798], [-1.573, -0.908, -2.798], [-3.145, 1.816, -2.798], [-4.718, 4.54, -2.798], [-4.718, -2.724, -2.226], [-6.291, 0.0, -2.226], [-3.145, 0.0, -2.226], [-4.718, 2.724, -2.226], [0.0, 0.0, -2.226], [-1.573, 2.724, -2.226], [-3.145, 5.448, -2.226], [-4.718, -2.724, -0.334], [-6.291, 0.0, -0.334], [-3.145, 0.0, -0.334], [-4.718, 2.724, -0.334], [0.0, 0.0, -0.334], [-1.573, 2.724, -0.334], [-3.145, 5.448, -0.334], [-6.291, -3.632, 0.334], [-1.573, 4.54, 0.334], [-4.718, -0.908, 0.334], [-6.291, 1.816, 0.334], [-1.573, -0.908, 0.334], [-3.145, 1.816, 0.334], [-4.718, 4.54, 0.334], [-6.291, -3.632, 2.3], [-1.573, 4.54, 2.3], [-4.718, -0.908, 2.3], [-6.291, 1.816, 2.3], [-1.573, -0.908, 2.3], [-3.145, 1.816, 2.3], [-4.718, 4.54, 2.3], [-4.718, -2.724, 2.872], [-6.291, 0.0, 2.872], [-3.145, 0.0, 2.872], [-4.718, 2.724, 2.872], [0.0, 0.0, 2.872], [-1.573, 2.724, 2.872], [-3.145, 5.448, 2.872], [-4.719, -2.72, 4.784], [-6.292, -0.005, 4.787], [-3.147, -0.004, 4.777], [-4.714, 2.726, 4.785], [-0.004, 0.004, 4.785], [-1.582, 2.73, 4.779], [-3.144, 5.45, 4.776], [-6.3, -3.62, 5.399], [-1.58, 4.542, 5.424], [-4.713, -0.905, 5.425], [-6.289, 1.815, 5.393], [-1.579, -0.911, 5.414], [-3.142, 1.805, 5.417], [-4.713, 4.548, 5.414], [-0.009, 0.006, 7.877], [-1.57, -0.911, 7.399], [-3.138, 1.79, 7.402], [-1.582, 4.547, 7.422], [-4.708, 4.554, 7.404], [-4.707, -0.912, 7.433], [-6.282, 1.812, 7.399], [-4.724, -2.736, 7.927], [-6.29, -0.006, 7.93], [-6.314, -3.608, 7.4], [-4.692, 2.727, 7.901], [-3.142, 5.473, 7.988], [-3.118, -0.02, 7.999], [-1.608, 2.737, 7.962], [-4.706, 2.723, 9.788], [-6.407, 1.973, 10.165], [-4.72, 4.497, 10.397], [-4.741, -0.952, 10.411], [-4.779, -2.778, 9.855], [-6.304, 0.03, 9.858], [-3.131, -0.064, 9.93], [-3.156, 5.447, 9.914], [-6.406, -3.857, 10.214], [-1.633, 2.709, 9.893], [-1.585, 4.544, 10.516], [-3.209, 1.778, 10.508], [-1.812, -1.085, 10.926], [-5.008, -3.27, 12.017], [-7.69, 2.557, 12.193], [-6.09, 0.39, 12.007], [-5.268, 2.901, 12.919], [-4.308, 5.204, 12.871], [-3.572, 1.168, 12.911], [-4.447, -1.152, 13.202], [-1.107, 1.705, 13.175], [-1.888, 5.613, 13.246], [-1.962, -0.676, 13.771], [-2.857, 3.374, 13.96], [-5.791, 0.728, 14.303], [-5.034, -3.393, 14.351], [-6.877, -1.642, 15.005], [-7.671, 2.47, 15.018], [-3.231, 1.132, 15.388], [-4.018, 5.305, 15.379], [-4.435, -1.183, 15.711], [-5.13, 2.947, 15.52], [-5.958, 0.707, 16.593], [-5.159, -3.467, 16.675], [-1.962, -0.701, 16.507], [-2.764, 3.383, 16.501], [-7.532, 2.478, 17.694], [-6.69, -1.614, 17.594], [-2.352, 5.606, 17.739], [-1.552, 1.481, 17.742], [-5.028, 2.967, 18.152], [-4.224, -1.126, 18.197], [-6.184, 0.618, 18.88], [-5.377, -3.523, 19.078], [-1.929, -0.694, 19.106], [-2.714, 3.408, 18.931]]}, "structure_relaxed_in_r2scan": {"lattice_angstrom": [[-1.573, 8.172, 0.0], [-6.291, -5.448, 0.0], [-2.825, -3.447, 34.794]], "species": ["Al", "Al", "Al", "Al", "Cu", "Cu", "Cu", "Al", "Cu", "Al", "Cu", "Cu", "Al", "Al", "Al", "N", "N", "N", "N", "N", "N", "N", "Al", "Ga", "Ga", "Ga", "Ga", "Ga", "Ga", "N", "N", "N", "N", "N", "N", "N", "Al", "Al", "Al", "Al", "Al", "Al", "Al", "N", "N", "N", "N", "N", "N", "N", "Ga", "Ga", "Ga", "Ga", "Ga", "Ga", "Ga", "N", "N", "N", "N", "N", "N", "N", "Al", "Al", "Al", "Al", "Al", "Al", "Al", "N", "N", "N", "N", "N", "N", "N", "Ga", "Ga", "Ga", "Ga", "Ga", "Ga", "Ga", "N", "N", "N", "N", "N", "N", "N", "Al", "Al", "Al", "Al", "Al", "Al", "Al", "N", "N", "N", "N", "N", "N", "N", "Ga", "Ga", "Ga", "Ga", "Ga", "Ga", "Ga", "Al", "N", "N", "N", "N", "N", "N", "Al", "Al", "N", "Al", "Al", "Al", "Al", "N", "Al", "Al", "Al", "N", "N", "N", "N", "Al", "N", "Al", "Al", "Al", "Cu", "Cu", "Cu", "Al", "Cu", "Cu", "Al", "Al", "Al", "Cu", "Cu", "Cu", "Cu", "Al", "Al", "Al", "Al", "Cu", "Cu", "Al", "Al", "Cu", "Cu", "Cu", "Cu", "Al", "Al", "Al", "Al", "Cu", "Cu", "Cu", "Cu"], "cartesian_positions_angstrom": [[-0.92, 4.513, -14.855], [-0.269, 0.463, -14.769], [-3.804, 1.746, -14.494], [-2.948, -2.266, -14.285], [-5.711, 3.668, -14.234], [-4.826, -0.573, -14.194], [-2.952, 3.968, -13.51], [-6.487, 1.376, -13.43], [-2.797, -0.047, -12.674], [-5.082, -2.73, -12.494], [-6.702, -0.734, -12.411], [-0.136, 0.26, -12.375], [-1.566, 2.405, -12.285], [-2.725, 5.981, -12.244], [-4.588, 2.843, -12.224], [-4.717, -2.695, -10.595], [-3.174, -0.022, -10.558], [-6.294, -0.088, -10.491], [-3.107, 5.521, -10.465], [-1.601, 2.668, -10.419], [-4.722, 2.735, -10.424], [-6.294, -5.431, -10.42], [-4.711, -0.904, -9.955], [-6.329, 1.75, -9.883], [-4.711, 4.608, -9.869], [-1.579, 4.512, -9.813], [-3.164, 1.742, -9.802], [-6.258, -3.628, -9.806], [-1.606, -0.83, -9.789], [-4.71, -0.916, -7.985], [-4.719, 4.553, -7.906], [-6.292, 1.801, -7.895], [-3.156, 1.804, -7.854], [-1.585, 4.528, -7.859], [-6.278, -3.623, -7.855], [-1.58, -0.896, -7.84], [-6.279, -0.016, -7.345], [-4.731, 2.726, -7.33], [-7.853, 2.721, -7.31], [-4.711, -2.704, -7.323], [-3.168, -0.012, -7.307], [-1.577, 2.715, -7.3], [-3.146, 5.452, -7.306], [-4.714, -2.718, -5.425], [-6.285, -0.006, -5.436], [-3.156, -0.004, -5.413], [-4.723, 2.73, -5.428], [0.003, -0.002, -5.414], [-1.574, 2.718, -5.408], [-3.147, 5.447, -5.412], [-6.286, -3.633, -4.764], [-1.57, 4.539, -4.767], [-4.723, -0.909, -4.756], [-6.289, 1.81, -4.768], [-1.575, -0.906, -4.764], [-3.153, 1.816, -4.765], [-4.72, 4.541, -4.762], [-6.291, -3.632, -2.798], [-1.573, 4.54, -2.798], [-4.718, -0.908, -2.798], [-6.291, 1.816, -2.798], [-1.573, -0.908, -2.798], [-3.145, 1.816, -2.798], [-4.718, 4.54, -2.798], [-4.718, -2.724, -2.226], [-6.291, 0.0, -2.226], [-3.145, 0.0, -2.226], [-4.718, 2.724, -2.226], [0.0, 0.0, -2.226], [-1.573, 2.724, -2.226], [-3.145, 5.448, -2.226], [-4.718, -2.724, -0.334], [-6.291, 0.0, -0.334], [-3.145, 0.0, -0.334], [-4.718, 2.724, -0.334], [0.0, 0.0, -0.334], [-1.573, 2.724, -0.334], [-3.145, 5.448, -0.334], [-6.291, -3.632, 0.334], [-1.573, 4.54, 0.334], [-4.718, -0.908, 0.334], [-6.291, 1.816, 0.334], [-1.573, -0.908, 0.334], [-3.145, 1.816, 0.334], [-4.718, 4.54, 0.334], [-6.291, -3.632, 2.3], [-1.573, 4.54, 2.3], [-4.718, -0.908, 2.3], [-6.291, 1.816, 2.3], [-1.573, -0.908, 2.3], [-3.145, 1.816, 2.3], [-4.718, 4.54, 2.3], [-4.718, -2.724, 2.872], [-6.291, 0.0, 2.872], [-3.145, 0.0, 2.872], [-4.718, 2.724, 2.872], [0.0, 0.0, 2.872], [-1.573, 2.724, 2.872], [-3.145, 5.448, 2.872], [-4.712, -2.722, 4.772], [-6.286, -0.006, 4.776], [-3.135, -0.002, 4.77], [-4.704, 2.726, 4.773], [0.004, 0.005, 4.773], [-1.577, 2.727, 4.769], [-3.138, 5.455, 4.77], [-6.294, -3.62, 5.408], [-1.576, 4.54, 5.428], [-4.702, -0.905, 5.427], [-6.28, 1.818, 5.398], [-1.567, -0.907, 5.432], [-3.136, 1.805, 5.435], [-4.706, 4.547, 5.422], [0.029, 0.02, 7.911], [-1.544, -0.899, 7.408], [-3.13, 1.791, 7.406], [-1.574, 4.543, 7.4], [-4.699, 4.556, 7.387], [-4.69, -0.907, 7.398], [-6.264, 1.819, 7.37], [-4.711, -2.725, 7.94], [-6.276, -0.005, 7.917], [-6.301, -3.606, 7.382], [-4.683, 2.735, 7.935], [-3.132, 5.472, 8.003], [-3.11, -0.023, 8.029], [-1.594, 2.736, 7.985], [-4.705, 2.733, 9.813], [-6.373, 1.938, 10.232], [-4.733, 4.517, 10.466], [-4.766, -0.942, 10.46], [-4.767, -2.751, 9.833], [-6.304, 0.031, 9.807], [-3.136, -0.081, 9.945], [-3.152, 5.436, 9.899], [-6.37, -3.804, 10.28], [-1.621, 2.706, 9.91], [-1.563, 4.573, 10.512], [-3.208, 1.762, 10.553], [-1.866, -1.151, 10.988], [-5.092, -3.317, 12.195], [-7.739, 2.528, 12.196], [-6.049, 0.452, 12.156], [-5.33, 2.891, 13.044], [-4.351, 5.198, 12.909], [-3.592, 1.177, 12.934], [-4.467, -1.148, 13.31], [-1.118, 1.691, 13.265], [-1.902, 5.567, 13.251], [-1.95, -0.686, 13.808], [-2.906, 3.354, 14.09], [-5.79, 0.696, 14.467], [-5.008, -3.36, 14.514], [-6.902, -1.638, 15.092], [-7.672, 2.468, 15.067], [-3.282, 1.076, 15.419], [-4.069, 5.32, 15.42], [-4.508, -1.193, 15.932], [-5.132, 2.936, 15.622], [-6.026, 0.719, 16.738], [-5.227, -3.521, 16.818], [-1.974, -0.71, 16.569], [-2.805, 3.369, 16.591], [-7.64, 2.451, 17.849], [-6.77, -1.645, 17.672], [-2.437, 5.586, 17.843], [-1.621, 1.458, 17.88], [-5.105, 2.945, 18.25], [-4.334, -1.175, 18.416], [-6.248, 0.593, 19.024], [-5.412, -3.57, 19.226], [-1.992, -0.723, 19.198], [-2.777, 3.406, 19.02]]}}, {"contact_face": "(100)", "contact_strains_percent": [5.2, 2.3], "area_angstrom2": 60.0, "formula": "Al55Cu27Ga33N63", "electron_barrier_eV": 1.38, "hole_barrier_eV": 2.8, "interface_energy_J_per_m2": 1.7, "rough_electron_barrier_at_the_opposite_face_eV": 1.9, "k_mesh": [4, 4, 1], "largest_force_eV_per_angstrom": 0.089, "relaxation_settled": true, "thickest_mixed_layer_angstrom": 0.1, "contact_atoms": 53, "contact_atoms_over_3.6_angstrom_from_the_semiconductors": 26, "structure_from_the_learned_potential": {"lattice_angstrom": [[-1.573, 8.172, 0.0], [-6.291, -5.448, 0.0], [1.242, -1.661, 35.666]], "species": ["Al", "Al", "Cu", "Cu", "Al", "Al", "Cu", "Cu", "Cu", "Cu", "Al", "Cu", "Al", "Cu", "Al", "Al", "N", "N", "N", "N", "N", "N", "N", "Ga", "Ga", "Ga", "Ga", "Ga", "Ga", "Al", "N", "N", "N", "N", "N", "N", "N", "Al", "Al", "Al", "Al", "Al", "Al", "Al", "N", "N", "N", "N", "N", "N", "N", "Ga", "Ga", "Ga", "Ga", "Ga", "Ga", "Ga", "N", "N", "N", "N", "N", "N", "N", "Al", "Al", "Al", "Al", "Al", "Al", "Al", "N", "N", "N", "N", "N", "N", "N", "Ga", "Ga", "Ga", "Ga", "Ga", "Ga", "Ga", "N", "N", "N", "N", "N", "N", "N", "Al", "Al", "Al", "Al", "Al", "Al", "Al", "N", "N", "N", "N", "N", "N", "N", "Ga", "Ga", "Ga", "Ga", "Ga", "Ga", "Ga", "N", "N", "N", "N", "N", "N", "N", "Al", "Al", "Al", "Al", "Al", "Al", "Al", "Al", "N", "N", "N", "N", "N", "N", "N", "Ga", "Ga", "Al", "Ga", "Ga", "Ga", "Ga", "Cu", "Cu", "Cu", "Cu", "Al", "Al", "Cu", "Al", "Al", "Cu", "Cu", "Al", "Al", "Cu", "Cu", "Cu", "Cu", "Al", "Al", "Al", "Al", "Cu", "Cu", "Cu", "Cu", "Al", "Al", "Al", "Al", "Cu", "Cu", "Al", "Al", "Cu", "Cu"], "cartesian_positions_angstrom": [[-4.012, 0.686, -14.662], [-0.78, 3.431, -14.617], [-4.511, -1.831, -14.812], [-1.398, 0.882, -14.666], [-4.464, 4.403, -14.347], [-7.492, 1.518, -14.284], [-5.35, -4.106, -13.56], [-2.26, -1.356, -13.534], [-2.986, 2.672, -13.48], [-6.203, -0.074, -12.678], [-5.167, 2.487, -12.428], [-3.508, 0.335, -12.348], [-2.604, 5.076, -12.366], [-0.926, 2.898, -12.286], [-4.534, -2.214, -12.314], [-0.722, 0.239, -12.241], [-4.804, 2.705, -10.581], [-3.044, 5.354, -10.53], [-6.336, -0.025, -10.548], [-0.092, 0.002, -10.51], [-3.153, 0.009, -10.448], [-4.661, -2.664, -10.506], [-1.527, 2.764, -10.409], [-3.138, 1.846, -9.896], [-4.688, 4.515, -9.894], [-6.364, 1.779, -9.87], [-1.625, -0.978, -9.827], [-6.256, -3.617, -9.825], [-4.746, -0.838, -9.8], [-1.515, 4.519, -9.801], [-4.71, 4.535, -7.93], [-3.152, 1.829, -7.913], [-1.562, 4.548, -7.916], [-6.305, 1.814, -7.915], [-1.581, -0.926, -7.887], [-6.269, -3.639, -7.883], [-4.727, -0.902, -7.863], [-1.571, 2.726, -7.332], [-4.722, 2.722, -7.331], [-3.148, 0.013, -7.318], [-0.005, -0.006, -7.312], [-4.704, -2.725, -7.31], [-3.14, 5.434, -7.311], [-6.298, 0.005, -7.297], [-4.713, -2.725, -5.426], [-6.294, 0.004, -5.417], [-3.144, 0.005, -5.429], [-4.723, 2.724, -5.44], [-0.004, -0.002, -5.428], [-1.572, 2.725, -5.438], [-3.148, 5.442, -5.428], [-6.292, -3.631, -4.761], [-1.574, 4.537, -4.756], [-4.716, -0.906, -4.758], [-6.292, 1.82, -4.754], [-1.576, -0.91, -4.758], [-3.146, 1.82, -4.762], [-4.719, 4.536, -4.755], [-6.291, -3.632, -2.798], [-1.573, 4.54, -2.798], [-4.718, -0.908, -2.798], [-6.291, 1.816, -2.798], [-1.573, -0.908, -2.798], [-3.145, 1.816, -2.798], [-4.718, 4.54, -2.798], [-4.718, -2.724, -2.226], [-6.291, 0.0, -2.226], [-3.145, 0.0, -2.226], [-4.718, 2.724, -2.226], [0.0, 0.0, -2.226], [-1.573, 2.724, -2.226], [-3.145, 5.448, -2.226], [-4.718, -2.724, -0.334], [-6.291, 0.0, -0.334], [-3.145, 0.0, -0.334], [-4.718, 2.724, -0.334], [0.0, 0.0, -0.334], [-1.573, 2.724, -0.334], [-3.145, 5.448, -0.334], [-6.291, -3.632, 0.334], [-1.573, 4.54, 0.334], [-4.718, -0.908, 0.334], [-6.291, 1.816, 0.334], [-1.573, -0.908, 0.334], [-3.145, 1.816, 0.334], [-4.718, 4.54, 0.334], [-6.291, -3.632, 2.3], [-1.573, 4.54, 2.3], [-4.718, -0.908, 2.3], [-6.291, 1.816, 2.3], [-1.573, -0.908, 2.3], [-3.145, 1.816, 2.3], [-4.718, 4.54, 2.3], [-4.718, -2.724, 2.872], [-6.291, 0.0, 2.872], [-3.145, 0.0, 2.872], [-4.718, 2.724, 2.872], [0.0, 0.0, 2.872], [-1.573, 2.724, 2.872], [-3.145, 5.448, 2.872], [-4.718, -2.726, 4.771], [-6.292, -0.001, 4.787], [-3.149, -0.002, 4.772], [-4.718, 2.729, 4.772], [-0.0, 0.001, 4.773], [-1.574, 2.728, 4.774], [-3.151, 5.449, 4.774], [-6.29, -3.629, 5.418], [-1.584, 4.542, 5.423], [-4.714, -0.917, 5.421], [-6.288, 1.825, 5.418], [-1.573, -0.906, 5.417], [-3.147, 1.816, 5.412], [-4.721, 4.542, 5.427], [-3.141, 1.812, 7.383], [-6.292, -3.631, 7.393], [-1.573, -0.904, 7.392], [-4.719, 4.542, 7.411], [-4.712, -0.929, 7.413], [-6.277, 1.831, 7.406], [-1.595, 4.544, 7.421], [-6.287, 0.003, 7.887], [-1.573, 2.708, 7.94], [-3.138, 0.004, 7.943], [-0.008, 0.007, 7.946], [-3.174, 5.474, 7.965], [-4.688, 2.732, 7.96], [-4.724, -2.754, 7.979], [-1.603, 4.538, 10.271], [-0.002, 0.006, 9.843], [-3.148, 0.038, 9.85], [-1.601, 2.743, 9.854], [-4.617, 2.711, 9.884], [-6.322, -0.022, 9.793], [-4.734, -2.794, 9.92], [-3.168, 5.488, 9.918], [-6.272, 1.846, 10.381], [-4.702, -0.921, 10.398], [-3.086, 1.798, 10.534], [-1.574, -0.839, 10.637], [-6.354, -3.662, 10.645], [-4.707, 4.511, 10.669], [-6.4, 0.074, 12.407], [-2.517, 5.089, 12.592], [-5.631, 2.358, 12.672], [-4.779, -1.836, 12.666], [-1.573, 0.872, 12.618], [-4.027, 0.498, 13.37], [-0.924, 3.261, 13.389], [-3.24, 2.736, 13.465], [-1.577, 7.236, 13.853], [-4.782, 4.555, 13.639], [-5.635, -4.002, 13.832], [-2.434, -1.29, 13.815], [-4.829, -1.738, 15.008], [-1.731, 1.036, 14.968], [-5.592, 2.425, 15.028], [-2.533, 5.062, 14.998], [-4.049, 0.488, 16.082], [-0.855, 3.264, 16.084], [-6.621, 0.337, 16.097], [-3.441, 3.022, 16.168], [-2.351, -1.404, 16.479], [-5.518, -4.132, 16.496], [-4.89, -1.668, 17.371], [-1.765, 1.082, 17.336], [-5.556, 2.275, 17.45], [-2.404, 5.006, 17.448], [-1.824, 7.497, 18.336], [-4.956, 4.776, 18.298], [-3.859, 0.312, 18.696], [-0.698, 3.046, 18.698], [-6.43, 0.107, 18.725], [-3.294, 2.852, 18.746], [-5.663, 2.377, 19.794], [-2.469, 5.111, 19.809], [-4.868, -1.695, 19.895], [-1.698, 1.024, 19.775]]}, "structure_relaxed_in_r2scan": {"lattice_angstrom": [[-1.573, 8.172, 0.0], [-6.291, -5.448, 0.0], [1.272, -1.535, 35.723]], "species": ["Al", "Al", "Cu", "Cu", "Al", "Al", "Cu", "Cu", "Cu", "Cu", "Al", "Cu", "Al", "Cu", "Al", "Al", "N", "N", "N", "N", "N", "N", "N", "Ga", "Ga", "Ga", "Ga", "Ga", "Ga", "Al", "N", "N", "N", "N", "N", "N", "N", "Al", "Al", "Al", "Al", "Al", "Al", "Al", "N", "N", "N", "N", "N", "N", "N", "Ga", "Ga", "Ga", "Ga", "Ga", "Ga", "Ga", "N", "N", "N", "N", "N", "N", "N", "Al", "Al", "Al", "Al", "Al", "Al", "Al", "N", "N", "N", "N", "N", "N", "N", "Ga", "Ga", "Ga", "Ga", "Ga", "Ga", "Ga", "N", "N", "N", "N", "N", "N", "N", "Al", "Al", "Al", "Al", "Al", "Al", "Al", "N", "N", "N", "N", "N", "N", "N", "Ga", "Ga", "Ga", "Ga", "Ga", "Ga", "Ga", "N", "N", "N", "N", "N", "N", "N", "Al", "Al", "Al", "Al", "Al", "Al", "Al", "Al", "N", "N", "N", "N", "N", "N", "N", "Ga", "Ga", "Al", "Ga", "Ga", "Ga", "Ga", "Cu", "Cu", "Cu", "Cu", "Al", "Al", "Cu", "Al", "Al", "Cu", "Cu", "Al", "Al", "Cu", "Cu", "Cu", "Cu", "Al", "Al", "Al", "Al", "Cu", "Cu", "Cu", "Cu", "Al", "Al", "Al", "Al", "Cu", "Cu", "Al", "Al", "Cu", "Cu"], "cartesian_positions_angstrom": [[-4.022, 0.646, -14.664], [-0.774, 3.393, -14.641], [-4.534, -1.834, -14.814], [-1.404, 0.84, -14.683], [-4.482, 4.411, -14.312], [-7.468, 1.495, -14.28], [-5.348, -4.12, -13.576], [-2.244, -1.381, -13.542], [-2.974, 2.633, -13.528], [-6.228, -0.067, -12.606], [-5.135, 2.485, -12.423], [-3.481, 0.287, -12.36], [-2.608, 5.066, -12.366], [-0.948, 2.894, -12.298], [-4.519, -2.261, -12.31], [-0.689, 0.223, -12.248], [-4.801, 2.708, -10.567], [-3.042, 5.352, -10.522], [-6.332, -0.023, -10.496], [-0.092, -0.001, -10.495], [-3.156, 0.023, -10.431], [-4.651, -2.66, -10.485], [-1.525, 2.768, -10.4], [-3.136, 1.852, -9.893], [-4.683, 4.517, -9.886], [-6.362, 1.784, -9.865], [-1.63, -0.974, -9.83], [-6.252, -3.616, -9.834], [-4.74, -0.837, -9.798], [-1.516, 4.52, -9.8], [-4.708, 4.536, -7.915], [-3.152, 1.832, -7.899], [-1.562, 4.548, -7.905], [-6.303, 1.818, -7.899], [-1.582, -0.925, -7.878], [-6.268, -3.637, -7.877], [-4.725, -0.901, -7.849], [-1.569, 2.728, -7.332], [-4.722, 2.724, -7.326], [-3.147, 0.014, -7.319], [-0.005, -0.004, -7.313], [-4.703, -2.724, -7.31], [-3.139, 5.435, -7.31], [-6.297, 0.006, -7.299], [-4.712, -2.725, -5.418], [-6.293, 0.004, -5.411], [-3.142, 0.005, -5.422], [-4.722, 2.724, -5.428], [-0.003, -0.001, -5.421], [-1.57, 2.725, -5.431], [-3.145, 5.443, -5.419], [-6.29, -3.631, -4.763], [-1.572, 4.537, -4.758], [-4.715, -0.905, -4.762], [-6.292, 1.82, -4.757], [-1.575, -0.91, -4.76], [-3.144, 1.82, -4.764], [-4.717, 4.537, -4.757], [-6.291, -3.632, -2.798], [-1.573, 4.54, -2.798], [-4.718, -0.908, -2.798], [-6.291, 1.816, -2.798], [-1.573, -0.908, -2.798], [-3.145, 1.816, -2.798], [-4.718, 4.54, -2.798], [-4.718, -2.724, -2.226], [-6.291, 0.0, -2.226], [-3.145, 0.0, -2.226], [-4.718, 2.724, -2.226], [0.0, 0.0, -2.226], [-1.573, 2.724, -2.226], [-3.145, 5.448, -2.226], [-4.718, -2.724, -0.334], [-6.291, 0.0, -0.334], [-3.145, 0.0, -0.334], [-4.718, 2.724, -0.334], [0.0, 0.0, -0.334], [-1.573, 2.724, -0.334], [-3.145, 5.448, -0.334], [-6.291, -3.632, 0.334], [-1.573, 4.54, 0.334], [-4.718, -0.908, 0.334], [-6.291, 1.816, 0.334], [-1.573, -0.908, 0.334], [-3.145, 1.816, 0.334], [-4.718, 4.54, 0.334], [-6.291, -3.632, 2.3], [-1.573, 4.54, 2.3], [-4.718, -0.908, 2.3], [-6.291, 1.816, 2.3], [-1.573, -0.908, 2.3], [-3.145, 1.816, 2.3], [-4.718, 4.54, 2.3], [-4.718, -2.724, 2.872], [-6.291, 0.0, 2.872], [-3.145, 0.0, 2.872], [-4.718, 2.724, 2.872], [0.0, 0.0, 2.872], [-1.573, 2.724, 2.872], [-3.145, 5.448, 2.872], [-4.726, -2.735, 4.768], [-6.301, -0.009, 4.777], [-3.155, -0.01, 4.767], [-4.723, 2.721, 4.767], [-0.01, -0.008, 4.768], [-1.581, 2.721, 4.767], [-3.157, 5.442, 4.767], [-6.302, -3.639, 5.423], [-1.593, 4.535, 5.429], [-4.724, -0.924, 5.427], [-6.296, 1.815, 5.42], [-1.583, -0.918, 5.427], [-3.153, 1.806, 5.418], [-4.726, 4.535, 5.432], [-3.157, 1.795, 7.376], [-6.32, -3.649, 7.384], [-1.594, -0.923, 7.392], [-4.736, 4.53, 7.402], [-4.733, -0.941, 7.397], [-6.298, 1.813, 7.385], [-1.613, 4.534, 7.407], [-6.306, -0.011, 7.914], [-1.595, 2.704, 7.956], [-3.161, -0.017, 7.96], [-0.023, -0.015, 7.955], [-3.19, 5.454, 7.998], [-4.713, 2.715, 7.955], [-4.75, -2.768, 7.98], [-1.617, 4.533, 10.352], [-0.019, -0.029, 9.837], [-3.176, 0.016, 9.854], [-1.64, 2.742, 9.86], [-4.643, 2.687, 9.848], [-6.348, -0.038, 9.796], [-4.782, -2.824, 9.879], [-3.192, 5.461, 9.939], [-6.287, 1.829, 10.44], [-4.732, -0.963, 10.461], [-3.128, 1.783, 10.506], [-1.597, -0.854, 10.668], [-6.387, -3.688, 10.646], [-4.771, 4.484, 10.667], [-6.294, 0.113, 12.477], [-2.371, 5.132, 12.71], [-5.544, 2.416, 12.684], [-4.69, -1.718, 12.732], [-1.5, 0.886, 12.62], [-3.954, 0.59, 13.479], [-0.818, 3.278, 13.418], [-3.149, 2.812, 13.61], [-1.483, 7.254, 13.903], [-4.723, 4.612, 13.51], [-5.543, -4.002, 13.869], [-2.343, -1.249, 13.858], [-4.791, -1.703, 15.039], [-1.662, 1.08, 14.996], [-5.512, 2.472, 15.072], [-2.535, 5.103, 15.085], [-4.008, 0.554, 16.148], [-0.821, 3.344, 16.115], [-6.554, 0.376, 16.145], [-3.369, 3.04, 16.273], [-2.302, -1.324, 16.546], [-5.466, -4.061, 16.531], [-4.829, -1.6, 17.386], [-1.705, 1.136, 17.363], [-5.515, 2.351, 17.506], [-2.352, 5.07, 17.51], [-1.779, 7.548, 18.38], [-4.894, 4.837, 18.354], [-3.806, 0.367, 18.725], [-0.642, 3.096, 18.714], [-6.361, 0.149, 18.764], [-3.217, 2.891, 18.814], [-5.624, 2.435, 19.843], [-2.433, 5.176, 19.857], [-4.829, -1.62, 19.914], [-1.631, 1.068, 19.798]]}}], "run_times": ["structure search with the learned potential PET-MAD, 2 runs (173 to 178 atoms): 937 to 1,013 s each on 16 vCPUs (AMD EPYC).", "r²SCAN relaxation in our DFT code, 2 runs (173 to 178 atoms): 319 to 402 s each on 16 vCPUs (AMD EPYC, Intel Xeon).", "r²SCAN single point in our DFT code (173 atoms): 618 s on 16 vCPUs (AMD EPYC).", "r²SCAN single point in our DFT code (178 atoms): 186 s on 16 vCPUs (Intel Xeon)."]}